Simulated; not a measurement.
{"material": "amorphous SiO₂/largely crystalline HfO₂ with an oxide layer of 75% P and 25% Pr", "family": "dipole layers between amorphous silica and largely crystalline hafnia", "design": {"dopant": "P", "codopant": "Pr", "share": 25}, "added_cations_1e14_per_cm2": {"P": 5.44, "Pr": 1.81}, "method": "Learned potentials made this structure. NEP89 quenched the two films, and PET-MAD relaxed them, and then, with every mass set to 25 u, melted the middle of the stack at 5000 K, held it at 3200 K for 4.5 ps, cooled it to 1400 K in 9 ps and then to 100 K, and relaxed it. r²SCAN in our DFT code at 500 eV (PAW, Γ point, dipole correction) then relaxed it for up to 12 steps, towards 0.12 eV/Å. Atoms tagged 0 stayed where the potentials put them, and those tagged 2 moved as one body. The undoped stacks' and crystalline oxides' values were calculated beforehand in our DFT code, with the same PAW files. A threshold shift is the vacuum step of a blank, which is the same stack with a layer of HfO₂, less this stack's. The learned potential is poor for open 4f shells, so it melted La in place of Pr, and only the DFT relaxation tells the two apart. There Pr is trivalent, with its 4f electrons held in the core, so their levels are left out of the gap. In trials with P alone, no chain of bonds joined the silica to the hafnia in 3 of 16 cells. The shift of such a cell is that of two separate faces with the oxide between them, and not of a bonded gate stack.", "check_against_measurements": "This method missed its check: for six elements, differences between mean shifts were 0.32 V off, where 0.25 was allowed and predicting no change gives 0.44. That supports a large change's direction, and not its size. The other quantities are unchecked. No measured shift was compared for P. No measured shift was compared for Pr.", "limits": "There is no silicon channel, gate metal or fixed charge, and the layer was put at the interface by hand. The potentials have no explicit long-range electrostatics. PET-MAD's energies favour large dipoles more than r²SCAN's do, so it probably exaggerates differences between layers. The slab's free faces can set its gap. The melt's height is fixed by an assumed volume for each oxide, which the added thickness mostly repeats.", "note": "This is one small glass. Its step scatters from glass to glass by 0.6 to 1.2 V, depending on the layer, so only the mean of many is a prediction. A state's shares are as our DFT code divides it among the atoms, and another division would give other shares.", "caution": "Some of these results are doubtful; see the notes after them.", "zero_of_the_shifts": "The blank only adds HfO₂ to HfO₂, which should shift nothing, yet its vacuum step lies 0.26 ± 0.05 V from that of the stack with no layer, for an unknown cause. So the zero of these shifts is unsure by about that much, and those from the blank were mostly more negative than the measured ones.", "threshold_shift_of_all_cells_V": {"mean": -0.481, "standard_error": 0.098, "cells": 127, "mean_from_the_stack_with_no_layer": -0.208}, "r2SCAN": {"vacuum_step_hafnia_less_silica_eV": -0.182, "slab_gap_eV": 3.884, "highest_filled_state_shares": {"O": 0.95, "Si": 0.0, "Hf": 0.05, "P": 0.0, "Pr": 0.0}, "lowest_empty_state_shares": {"O": 0.6, "Si": 0.4, "Hf": 0.0, "P": 0.0, "Pr": 0.0}, "threshold_shift_V": -0.784, "largest_force_left_eV_per_angstrom": 0.034, "dopants": {"P": {"effective_coordination_number": 3.92, "oxygen_bond_angstrom": 1.538, "share_of_its_oxygens_on_Si": 0.39, "share_of_its_oxygens_on_Hf": 0.39}, "Pr": {"effective_coordination_number": 6.16, "oxygen_bond_angstrom": 2.451, "share_of_its_oxygens_on_Si": 0.42, "share_of_its_oxygens_on_Hf": 0.33}}, "Si_O_Si_bridges": 40, "oxygens_on_one_Si": 16, "O_O_bonds": 0}, "HSE06_on_that_structure": {"vacuum_step_hafnia_less_silica_eV": -0.237, "slab_gap_eV": 4.797}, "structure_from_the_learned_potentials": {"cell_angstrom": [10.5, 10.5, 30.0], "elements": "O Si Si Si O O O Si O O O O O O O Si O O Si Si O O Si O O Si O O Si O Si O Si O Si O O O Si O O O O O Si Si O O O Si O O O O Si O O Si O O O O O Si O Si O Si Si Si O O O O Hf O O O Hf Hf O Hf O Hf Hf O O Hf O O O O Hf O O O O Hf Hf O O O Hf O O Hf O O O O Hf O Hf Hf O O Hf Hf Hf O O O O O O O O O Hf O O Hf Hf Hf Hf O O O O Hf O O O O P P O O O O P O O P O O O O O O O O Pr P P O Pr O O O", "tags": "00010101100101010011101101110001011110000001000010010101011110101100010112121211111222221212111212222222112122211212121121221211112122121122211111111111111111111111111111", "positions_angstrom": [[7.743, 0.365, 5.516], [9.655, 6.299, 8.134], [7.18, 1.645, 6.391], [8.031, 8.248, 10.318], [1.966, 5.513, 5.718], [2.388, 3.323, 9.604], [10.245, 7.582, 7.35], [2.576, 9.618, 10.224], [2.492, 0.71, 10.556], [6.762, 8.245, 5.321], [7.498, 1.3, 7.969], [0.098, 9.036, 13.312], [8.402, 5.485, 7.484], [5.687, 9.48, 12.462], [0.429, 5.288, 8.056], [0.86, 0.661, 15.215], [3.124, 0.401, 6.742], [3.268, 7.054, 7.48], [9.049, 9.403, 13.017], [0.786, 5.714, 13.915], [6.466, 7.805, 10.438], [9.973, 4.476, 5.764], [5.264, 8.397, 11.374], [2.716, 8.717, 13.245], [5.882, 6.712, 7.309], [1.322, 8.294, 12.55], [8.382, 9.258, 14.57], [7.701, 9.843, 9.888], [1.796, 0.036, 7.612], [5.55, 1.588, 6.191], [4.544, 6.226, 8.067], [8.578, 8.359, 11.863], [3.195, 3.532, 8.159], [8.936, 7.133, 9.465], [8.505, 4.907, 14.075], [5.883, 3.658, 13.167], [9.698, 5.92, 14.264], [1.057, 1.199, 8.507], [6.973, 10.341, 8.518], [4.412, 6.795, 5.182], [4.245, 4.676, 7.684], [9.366, 8.758, 5.33], [4.045, 2.17, 8.267], [1.136, 4.211, 13.555], [7.913, 9.271, 5.91], [8.308, 4.665, 6.087], [7.144, 5.593, 5.283], [2.264, 9.379, 8.658], [0.517, 1.315, 13.798], [2.872, 6.86, 5.902], [5.365, 10.351, 8.16], [4.467, 6.228, 9.696], [7.734, 9.245, 7.559], [4.032, 8.975, 10.523], [6.051, 6.814, 5.697], [0.37, 2.254, 10.958], [7.751, 3.126, 6.061], [5.181, 0.229, 13.459], [1.903, 9.95, 15.364], [8.85, 0.402, 12.498], [1.433, 8.775, 11.02], [1.903, 3.441, 7.147], [8.757, 8.599, 17.024], [0.908, 4.65, 6.624], [1.129, 6.701, 12.665], [3.148, 9.121, 14.754], [0.64, 10.018, 6.641], [0.274, 8.526, 6.15], [4.538, 0.976, 7.309], [1.562, 1.916, 9.91], [1.712, 7.989, 5.512], [6.489, 0.955, 14.017], [0.766, 4.036, 21.103], [2.203, 5.797, 22.997], [10.055, 2.269, 20.66], [10.176, 2.302, 22.79], [1.417, 6.368, 15.295], [2.204, 9.298, 23.0], [4.81, 2.097, 20.753], [1.902, 4.017, 19.255], [6.191, 0.563, 21.17], [10.048, 5.846, 20.645], [7.872, 2.566, 17.704], [3.669, 9.296, 24.397], [6.334, 0.554, 23.295], [7.449, 2.305, 22.998], [4.921, 5.803, 22.813], [6.334, 7.552, 23.296], [2.698, 3.536, 17.443], [4.964, 0.55, 24.77], [4.072, 2.302, 15.749], [7.78, 4.054, 24.814], [7.333, 0.835, 18.663], [8.767, 4.052, 20.191], [0.898, 0.762, 21.15], [7.446, 9.303, 23.0], [1.021, 7.243, 21.067], [3.669, 2.296, 24.397], [8.926, 2.302, 24.378], [10.218, 7.552, 24.745], [7.778, 0.555, 24.813], [10.175, 5.801, 22.79], [3.668, 5.797, 24.395], [4.921, 9.302, 22.814], [0.698, 5.69, 19.007], [5.246, 9.285, 20.679], [2.521, 7.546, 24.814], [3.932, 7.816, 20.083], [2.521, 4.047, 24.813], [4.965, 7.548, 24.77], [1.089, 0.547, 23.278], [7.319, 5.143, 15.179], [2.095, 7.322, 19.332], [1.089, 4.047, 23.275], [3.052, 2.605, 20.134], [2.521, 0.546, 24.818], [9.685, 2.149, 12.541], [8.926, 5.801, 24.378], [4.948, 5.988, 20.685], [3.8, 0.198, 20.403], [10.22, 4.048, 24.746], [5.977, 4.429, 17.071], [10.217, 0.552, 24.746], [4.965, 4.05, 24.771], [6.176, 7.572, 21.253], [4.922, 2.304, 22.814], [5.91, 2.218, 19.076], [7.823, 3.04, 11.552], [7.516, 7.551, 18.49], [6.304, 5.965, 19.224], [2.204, 2.296, 22.999], [7.129, 4.012, 19.022], [1.089, 7.548, 23.275], [8.925, 9.301, 24.378], [2.038, 0.568, 19.498], [7.448, 5.802, 22.998], [3.204, 5.391, 19.963], [5.835, 4.023, 20.952], [7.779, 7.551, 24.812], [6.334, 4.052, 23.296], [10.174, 9.302, 22.79], [6.567, 9.321, 19.006], [1.674, 9.208, 18.927], [7.757, 5.261, 12.654], [8.665, 9.744, 16.033], [6.874, 4.07, 12.108], [1.57, 1.936, 15.978], [3.633, 5.26, 15.262], [6.07, 4.853, 10.946], [9.982, 0.108, 15.971], [2.933, 2.194, 16.764], [8.81, 7.153, 19.84], [0.724, 2.253, 19.028], [4.694, 5.652, 11.122], [8.125, 5.506, 17.575], [4.086, 1.244, 12.88], [8.804, 3.322, 14.101], [3.646, 4.756, 11.635], [3.115, 1.046, 17.731], [4.509, 9.939, 14.745], [3.461, 7.768, 15.573], [8.708, 1.009, 19.938], [3.309, 3.281, 13.535], [2.866, 6.358, 15.934], [6.89, 5.57, 16.624], [2.724, 6.432, 17.442], [6.676, 2.459, 15.55], [7.58, 0.198, 16.571], [4.826, 6.904, 12.029], [6.406, 6.995, 16.676]]}, "structure_after_r2SCAN": {"cell_angstrom": [10.5, 10.5, 30.0], "elements": "O Si Si Si O O O Si O O O O O O O Si O O Si Si O O Si O O Si O O Si O Si O Si O Si O O O Si O O O O O Si Si O O O Si O O O O Si O O Si O O O O O Si O Si O Si Si Si O O O O Hf O O O Hf Hf O Hf O Hf Hf O O Hf O O O O Hf O O O O Hf Hf O O O Hf O O Hf O O O O Hf O Hf Hf O O Hf Hf Hf O O O O O O O O O Hf O O Hf Hf Hf Hf O O O O Hf O O O O P P O O O O P O O P O O O O O O O O Pr P P O Pr O O O", "tags": "00010101100101010011101101110001011110000001000010010101011110101100010112121211111222221212111212222222112122211212121121221211112122121122211111111111111111111111111111", "positions_angstrom": [[7.743, 0.365, 5.516], [9.655, 6.299, 8.134], [7.18, 1.645, 6.391], [8.093, 8.246, 10.31], [1.966, 5.513, 5.718], [2.41, 3.331, 9.599], [10.245, 7.582, 7.35], [2.67, 9.608, 10.203], [2.575, 0.706, 10.513], [6.762, 8.245, 5.321], [7.498, 1.3, 7.969], [0.284, 8.908, 13.273], [8.402, 5.485, 7.484], [5.844, 9.454, 12.398], [0.429, 5.288, 8.056], [1.153, 0.581, 15.126], [3.124, 0.401, 6.742], [3.268, 7.054, 7.48], [9.248, 9.32, 12.979], [1.064, 5.618, 13.859], [6.543, 7.77, 10.4], [9.973, 4.476, 5.764], [5.354, 8.384, 11.341], [2.937, 8.664, 13.166], [5.882, 6.712, 7.309], [1.529, 8.208, 12.517], [8.628, 9.199, 14.541], [7.731, 9.838, 9.875], [1.796, 0.036, 7.612], [5.55, 1.588, 6.191], [4.544, 6.226, 8.067], [8.69, 8.311, 11.832], [3.195, 3.532, 8.159], [8.983, 7.122, 9.457], [8.752, 4.86, 14.029], [6.093, 3.665, 13.162], [9.978, 5.83, 14.217], [1.057, 1.199, 8.507], [6.973, 10.341, 8.518], [4.412, 6.795, 5.182], [4.245, 4.676, 7.684], [9.366, 8.758, 5.33], [4.045, 2.17, 8.267], [1.41, 4.115, 13.513], [7.913, 9.271, 5.91], [8.308, 4.665, 6.087], [7.144, 5.593, 5.283], [2.264, 9.379, 8.658], [0.713, 1.22, 13.73], [2.872, 6.86, 5.902], [5.365, 10.351, 8.16], [4.551, 6.19, 9.691], [7.734, 9.245, 7.559], [4.138, 8.972, 10.463], [6.051, 6.814, 5.697], [0.44, 2.242, 10.931], [7.751, 3.126, 6.061], [5.417, 0.219, 13.417], [2.133, 9.82, 15.293], [9.062, 0.306, 12.427], [1.566, 8.73, 10.999], [1.903, 3.441, 7.147], [9.108, 8.541, 16.967], [0.908, 4.65, 6.624], [1.388, 6.611, 12.607], [3.409, 9.046, 14.672], [0.64, 10.018, 6.641], [0.274, 8.526, 6.15], [4.538, 0.976, 7.309], [1.62, 1.904, 9.894], [1.712, 7.989, 5.512], [6.746, 0.909, 13.95], [1.203, 3.908, 21.01], [2.635, 5.671, 22.907], [10.486, 2.15, 20.575], [10.608, 2.176, 22.701], [1.729, 6.277, 15.221], [2.636, 9.172, 22.91], [5.216, 1.973, 20.675], [2.322, 3.899, 19.164], [6.619, 0.445, 21.059], [10.476, 5.717, 20.562], [8.257, 2.462, 17.642], [4.101, 9.17, 24.308], [6.766, 0.428, 23.206], [7.881, 2.179, 22.908], [5.353, 5.677, 22.724], [6.766, 7.426, 23.206], [3.058, 3.417, 17.327], [5.396, 0.424, 24.68], [4.497, 2.237, 15.672], [8.212, 3.928, 24.724], [7.713, 0.723, 18.638], [9.194, 3.939, 20.113], [1.325, 0.64, 21.055], [7.878, 9.177, 22.911], [1.448, 7.118, 20.98], [4.101, 2.17, 24.308], [9.358, 2.176, 24.288], [10.65, 7.426, 24.655], [8.21, 0.429, 24.723], [10.606, 5.675, 22.701], [4.1, 5.671, 24.306], [5.353, 9.176, 22.724], [1.114, 5.567, 18.926], [5.654, 9.16, 20.6], [2.953, 7.42, 24.724], [4.35, 7.686, 20.014], [2.953, 3.921, 24.724], [5.396, 7.422, 24.681], [1.521, 0.421, 23.189], [7.572, 5.092, 15.125], [2.516, 7.204, 19.256], [1.521, 3.921, 23.186], [3.473, 2.478, 20.018], [2.953, 0.42, 24.729], [9.839, 2.063, 12.533], [9.358, 5.675, 24.288], [5.362, 5.871, 20.609], [4.22, 0.086, 20.316], [10.652, 3.922, 24.656], [6.326, 4.334, 17.047], [10.649, 0.426, 24.656], [5.396, 3.924, 24.682], [6.603, 7.456, 21.161], [5.354, 2.178, 22.725], [6.299, 2.117, 18.997], [7.97, 3.009, 11.502], [7.918, 7.452, 18.454], [6.731, 5.848, 19.172], [2.636, 2.17, 22.91], [7.541, 3.896, 18.968], [1.52, 7.422, 23.186], [9.357, 9.175, 24.288], [2.458, 0.45, 19.411], [7.88, 5.676, 22.909], [3.638, 5.268, 19.845], [6.263, 3.9, 20.875], [8.211, 7.425, 24.723], [6.766, 3.926, 23.207], [10.606, 9.176, 22.701], [6.969, 9.212, 18.94], [2.118, 9.089, 18.838], [7.998, 5.22, 12.613], [8.969, 9.688, 15.988], [7.065, 4.059, 12.082], [2.01, 1.842, 15.773], [3.955, 5.183, 15.156], [6.246, 4.874, 10.94], [10.274, 0.067, 15.915], [3.327, 2.084, 16.649], [9.241, 7.028, 19.755], [1.135, 2.128, 18.935], [4.838, 5.622, 11.114], [8.499, 5.416, 17.468], [4.31, 1.212, 12.828], [9.017, 3.263, 14.069], [3.835, 4.676, 11.622], [3.483, 0.92, 17.594], [4.742, 9.902, 14.684], [3.773, 7.681, 15.449], [9.129, 0.903, 19.857], [3.61, 3.255, 13.556], [3.188, 6.28, 15.833], [7.212, 5.495, 16.597], [3.086, 6.339, 17.338], [7.016, 2.416, 15.541], [7.883, 0.138, 16.522], [4.924, 6.888, 12.005], [6.721, 6.913, 16.67]]}, "notes_on_the_results": {"known_limit": "Where our DFT code holds a lanthanide's 4f shell in the core, it uses pslibrary's PAW files with an added f projector. That projector was set by agreement with VASP, so a repeat in VASP isn't wholly independent. "}, "run_times": ["melt and quench of 2 cells with the learned potential PET-MAD, 64 runs (170 atoms): 2,153 to 7,219 s each on 4 vCPUs (AMD EPYC, Intel Xeon).", "r²SCAN relaxation in our DFT code, 128 runs (170 atoms): 154 to 1,458 s each on 16 vCPUs (AMD EPYC, Intel Xeon).", "HSE06 single point in our DFT code, 4 runs (170 atoms): 589 to 889 s each on 16 vCPUs (AMD EPYC, Intel Xeon)."]}